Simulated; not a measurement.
{"formula": "Ba3HoInS6", "space_group": "R-3c", "property": "refractive index and optical absorption", "method": {"name": "r²SCAN+rVV10 by independent particles, moved to HSE06's gap, without excitons, local fields, phonons or spin–orbit coupling", "program": "our DFT code", "known_error": "We have no test with 4f electrons held in the core, and in our tests on 54 other crystals with direct gaps over 1.2 eV, it missed the refractive index measured below the gap by 3% on average."}, "notes": ["The 4f electrons of Ho are held in the core, so every transition from or to them is missing, and the real crystal can absorb light below these onsets.", "Spin–orbit coupling, which is left out, may lower the onsets.", "The onsets share the error of HSE06's gap. In our tests on six semiconductors with 4f electrons in the core, HSE06's gap was narrower than the measured one, mostly an edge of absorption, by 0.35 eV on average and by up to 0.6.", "Coordinates of k are in the reciprocal axes of the conventional cell.", "The remaining notes are on the crystal's structure and ground state.", "Ho is calculated as trivalent, with its 4f electrons held in the core, so their moment and levels are left out. Its PAW file is pslibrary's, regenerated with an added f projector that was set by agreement with VASP.", "The gap in r²SCAN+rVV10 is usually too narrow, but the 4f levels that are left out, above all Pr's and Tb's, can really lie inside a wide gap, and make the real one narrower still."], "values": {"refractive_index_at_long_wavelengths": 2.33, "electronic_permittivity": 5.41, "refractive_index_at_589_nm": 2.44, "refractive_index_at_589_nm_by_polarisation": {"across c": 2.4, "along c": 2.51}, "birefringence_at_long_wavelengths": 0.083, "birefringence_at_589_nm": 0.109, "abbe_number": 16, "onset_of_direct_absorption_at_1_per_μm_eV": 3.72, "onset_above_band_gap_eV": 0.24, "onset_of_direct_absorption_at_10_per_μm_eV": 3.84, "direct_absorption_at_589_nm_per_μm": 0, "efficiency_of_an_ideal_solar_cell_0.5_μm_thick_by_direct_absorption_percent": 0.5}, "structure": {"cell": {"a": 12.093, "c": 13.727}, "sites": [["Ba", "18e", 0.3817, 0, 0.25], ["Ho", "6a", 0, 0, 0.25], ["In", "6b", 0, 0, 0], ["S", "36f", 0.0278, 0.1831, 0.3819]], "relaxed_in": "r²SCAN+rVV10", "starting_structure": "a guess, made by putting other elements into another crystal's structure, and relaxing or resizing it with learned potentials"}, "ground_state": {"method": "r²SCAN+rVV10", "program": "our DFT code", "energy_above_hull_meV_per_atom": 0, "magnetic_order_without_4f_moments": "none"}, "notes_on_the_results": {"notes": ["Every transition is moved up by 0.60 eV, which makes the least direct gap 3.64 eV, as in HSE06. The band gap in HSE06 is 3.48 eV, and without phonons nothing is absorbed between the two.", "The transition across r²SCAN+rVV10's least direct gap, at the zone-boundary point k = (0.5, 0.5, 0), is forbidden or nearly so: its Kane energy 2|p|²/m is under 0.01 eV. The first transition at that point whose mean Kane energy is 1 eV or more lies 0.37 eV higher.", "The polarisations' onsets lie close together: their spread, from where one reaches 1 per μm to where all do, is 0.08 eV.", "Up to 11 eV, the mean ε₂, smoothed by 0.1 eV, has peaks of 4.8 at 4.2 eV and 11 at 6.6 eV."]}, "run_times": {"this_property": ["Our DFT code, HSE06 single point with band energies (22 atoms, 3×3×3 k-mesh, bands at 3 k-points): 4.4 min on 16 vCPUs (Intel Xeon).", "Our DFT code, r²SCAN+rVV10 single point with independent-particle optics (22 atoms, 32 k-points, 234 bands, k·p interpolation between the k-points): 3.2 min on 4 vCPUs (Intel Xeon).", "Our DFT code, r²SCAN+rVV10 single point with independent-particle optics (22 atoms, 32 k-points, 1 k-point for the optics, 86 empty bands): 73 s on 4 vCPUs (Intel Xeon).", "Together these used 88 vCPU-minutes."]}}